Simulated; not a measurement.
{"formula": "NaPuGe2Br8", "space_group": "P-1", "property": "relaxed structure and formation energy", "method": {"name": "r²SCAN+U (U = 1 eV on Pu)", "program": "dft", "known_error": "On 18 oxides and halides of Np and Pu in our tests, each left out of the fit of its elements' energies, it missed measured formation enthalpies by 0.04 eV per atom on average, but, partly against estimated enthalpies, it put some halides 0.05 to 0.27 too low."}, "notes": ["A learned potential took the relaxation's first steps, and DFT finished it. No distortion of lower symmetry was looked for, except any that an order of spins or orbitals brings, so the crystal may be unstable against one.", "The values with spin–orbit coupling rest on a further run, with no atom moved and the spins started along c. All the others leave it out.", "The hull is built from a list of measured and predicted phases of these elements, in the same method. Most of those were relaxed by a learned potential and then loosely by DFT, which in a few left the potential's cell as it was.", "The energies of the metals with a U, and of O₂, F₂ and Cl₂, each have a shift that is fitted to measured formation enthalpies.", "The density takes Pu's mass number as 244.", "A label such as Br1 counts that element's sites, in the structure's order.", "Our list of phases has no other structure of this formula, so none was compared.", "The moments on plutonium are the spins alone, without the orbital moment, which opposes the spin and is usually as large or larger. The real moments on plutonium, and their order, may be quite different, or they may vanish. With five 5f electrons plutonium's real moment is about 1 μB at most, and with six it is zero, so a larger spin here doesn't mean a larger real moment.", "Plutonium has no stable isotope, so this crystal is radioactive.", "The formation energy isn't corrected for spin–orbit coupling.", "In our tests on NpO₂ and PuO₂, the gap in r²SCAN+U was 0.9 to 1.4 eV too narrow (against the measured gaps in McCleskey et al., J. Appl. Phys. 113, 013515, 2013).", "With spin–orbit coupling a gap in r²SCAN+U is usually too narrow, so it needn't be nearer the real one than the gap without.", "r²SCAN+U can choose the wrong magnetic order, or give one to a crystal that really has none."], "caution": "Some of these results are doubtful; see the notes after them.", "values": {"formation_energy_eV_per_atom": -1.22, "energy_above_hull_meV_per_atom": 38, "band_gap_eV": 1.89, "gap_is_direct": false, "least_direct_gap_eV": 1.91, "density_g_per_cm3": 4.39, "volume_Å3_per_atom": 33.11, "magnetic_order": "ferromagnetic", "kind_of_order_is_decided_in_this_method": false, "net_moment_μB_per_formula_unit": 5.0, "band_gap_with_spin_orbit_eV": 1.73, "dimensions_of_bonding": 3, "is_polar": false, "nearest_neighbours_Å": {"Ge–Br": 2.47, "Pu–Br": 2.86, "Na–Br": 2.9}, "neighbours": {"Na": "6 Br (2 at 2.90, 2 at 2.95 and 2 at 3.05 Å) [NaBr₆ octahedron, angles 83 to 97°]", "Pu": "6 Br (2 at 2.86, 2 at 2.91 and 2 at 2.92 Å) [PuBr₆ octahedron, angles 84 to 96°]", "Ge": "5 Br at 2.47 to 3.17 Å [1 more Br at 3.46 Å]", "Br1 and Br4": "1 Pu at 2.86 to 2.92 Å, 1 Na at 2.90 to 2.95 Å and 1 Ge at 2.78 to 2.96 Å", "Br2": "1 Ge at 2.64 Å and 1 Pu at 2.91 Å", "Br3": "2 Ge at 2.47 and 3.17 Å and 1 Na at 3.05 Å"}, "lowest_mixture_of_other_formulas": [{"formula": "GeBr3", "space_group": "C2/m", "share_of_atoms": 0.444, "formation_energy_eV_per_atom": -0.666, "structure_is_by_analogy": true}, {"formula": "PuBr3", "space_group": "C2/m", "share_of_atoms": 0.333, "formation_energy_eV_per_atom": -1.983, "structure_is_from": "the Materials Project"}, {"formula": "NaBr", "space_group": "Fm-3m", "share_of_atoms": 0.167, "formation_energy_eV_per_atom": -1.807, "structure_is_from": "the Materials Project"}, {"formula": "Ge", "share_of_atoms": 0.056}], "energy_above_that_mixture_meV_per_atom": 38}, "structure": {"cell": {"a": 6.508, "b": 7.069, "c": 8.644, "alpha": 88.9, "beta": 89.77, "gamma": 88.07}, "sites": [["Na", "1a", 0, 0, 0], ["Pu", "1b", 0, 0, 0.5], ["Ge", "2i", 0.472, 0.4625, 0.2393], ["Br", "2i", 0.2253, 0.8212, 0.2557], ["Br", "2i", 0.2487, 0.3336, 0.4717], ["Br", "2i", 0.2636, 0.3465, 0.0254], ["Br", "2i", 0.268, 0.8576, 0.7487]], "relaxed_in": "r²SCAN+U (U = 1 eV on Pu)", "before_relaxation": {"source": "a calculated one from the Alexandria database", "space_group": "P2/m", "cell": {"a": 6.695, "b": 8.468, "c": 6.969, "beta": 91.23}, "sites": [["Na", "1a", 0, 0, 0], ["Pu", "1b", 0, 0.5, 0], ["Ge", "2l", 0.5, 0.2376, 0.5], ["Br", "2m", 0.2781, 0, 0.6478], ["Br", "2n", 0.2584, 0.5, 0.6717], ["Br", "4o", 0.2452, 0.2542, 0.1666]]}}, "notes_on_the_results": {"notes": ["The crystal's relaxation began in space group P2/m with 12 atoms in the primitive cell, and didn't keep that symmetry.", "Through its 6 Br, Na shares edges with 2 Pu, and corners with 8 Ge. Through its 6 Br, Pu shares edges with 2 Na, and corners with 6 Ge. Through its 5 Br, Ge shares an edge with 1 Ge, and corners with 4 Na and 3 Pu.", "The formation energy is relative to bcc Na, Pu's fitted energy, diamond Ge and solid Br₂.", "The magnetic order is undecided, since the lowest states are too close to rank with confidence.", "The gap depends on the order: in r²SCAN+U and on the same k-points, another state, with opposed spins and no net moment, has a gap that is 0.07 eV wider.", "Occupations of the f shells' natural orbitals, out of 1 for each spin, with U = 1 eV on Pu: Pu, majority 1.00, 0.99 × 4, 0.08, 0.07 and minority 0.04 × 2, 0.03, 0.02, 0.01 × 2, 0.00. These 5f orbitals are found without spin–orbit coupling, which would mix them, so the real states are combinations of them.", "The electrons with a U may settle in several states, and this is the lowest that a search found in this cell. The orbitals with a U have less symmetry than the starting structure, and the atoms were free to follow. An order of f orbitals can distort a crystal far more here than it really does.", "The band gap is indirect, from the zone-boundary point k = (0, 0, 0.5) to a point near k = (0.33, 0.22, 0.33). Both edges of the gap belong to the majority spin. The least direct gap within one spin lies at the zone-boundary point k = (0, 0, 0.5). Here k is in the reciprocal axes of the conventional cell."]}, "run_times": {"relaxation_and_ground_state": ["The learned potential PET-OMat, first guess at the structure, which DFT may not use (12 atoms): 11 s on 4 vCPUs (Intel Xeon).", "r²SCAN+U single point, 13 runs (12 atoms, spin-polarised): from 41 s (18 k-points, light settings) to 6.5 min (24 k-points) on 4 vCPUs (Intel Xeon), summing to 28 min.", "r²SCAN+U single point, 7 runs (24 atoms, spin-polarised, light settings): from 21 s to 62 s (both of those: 12 k-points) on 16 vCPUs, summing to 5.2 min.", "r²SCAN+U search for the lowest filling of the orbitals, 3 runs (12 atoms, 8 k-points, spin-polarised, light settings): 1.7 to 4.1 min each on 4 vCPUs (Intel Xeon), summing to 9.1 min.", "r²SCAN+U relaxation, 5 runs (spin-polarised): from 1.9 min (12 atoms, 96 k-points, 2 steps) to 11 min (12 atoms, 36 k-points, 26 steps) on 16 vCPUs, summing to 28 min.", "r²SCAN+U single point with band energies, 3 runs (12 atoms, spin-polarised): from 25 s (20 k-points, bands at 17 k-points) to 97 s (96 k-points, bands at 107 k-points) on 16 vCPUs (Intel Xeon), summing to 2.8 min.", "r²SCAN+U+SOC single point with band energies, 2 runs (12 atoms, 20 k-points): 2.1 min (bands at 17 k-points) and 5.4 min (with a search for the band edges over many further k-points) on 16 vCPUs.", "Together these used 14 vCPU-hours."]}}